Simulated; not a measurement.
{"formula": "Cs2GaAlSe4", "space_group": "C2", "property": "band gap", "method": {"name": "HSE06, without phonons or spin–orbit coupling, but for the values that name the coupling", "program": "dft", "known_error": "In our tests on 150 semiconductors to which it gave 1 to 4 eV, HSE06 missed the measured gap by 0.3 eV on average, and was up to about 1 eV too narrow in ionic ones."}, "notes": ["HSE06's band edges were sought on its k-mesh, at points where the ground state's bands lie at or near their edges, and where its own levels pointed to a narrower gap. So a place that symmetry doesn't fix is usually taken from those bands, and is only rough.", "Coordinates of k are in the reciprocal axes of the conventional cell."], "structure": {"cell": {"a": 7.607, "b": 12.534, "c": 6.09, "beta": 113.55}, "sites": [["Cs", "2a", 0, 0, 0], ["Cs", "2b", 0, 0.283, 0.5], ["Ga", "2a", 0, 0.6388, 0], ["Al", "2b", 0, 0.6442, 0.5], ["Se", "4c", 0.1876, 0.5361, 0.3503], ["Se", "4c", 0.1865, 0.7476, 0.8455]], "relaxed_in": "r²SCAN+rVV10", "starting_structure": "a calculated one from the Open Quantum Materials Database"}, "values": {"band_gap_eV": 3.64, "gap_type": "indirect", "valence_top_at": "near k = (0, 0.46, 0)", "conduction_bottom_at": "Γ", "least_direct_gap_eV": 3.67, "least_direct_gap_at": "Γ", "band_gap_with_spin_orbit_eV": 3.64}, "ground_state": {"method": "r²SCAN+rVV10", "program": "dft", "energy_above_hull_meV_per_atom": 14, "band_gap_eV": 3.1, "magnetic_order": "none"}, "notes_on_the_results": {"notes": ["At their nearest, the two edges' k-points lie 0.23 Å⁻¹ apart.", "Spin–orbit coupling doesn't change the gap in r²SCAN on this structure, and so is taken not to change HSE06's."]}, "run_times": {"this_property": ["HSE06 single point with band energies (8 atoms, 3×3×3 k-mesh, bands at 12 k-points): 23 s on 16 vCPUs (AMD EPYC).", "r²SCAN single point, 2 runs (8 atoms): 7 s (36 k-points) and 25 s (150 k-points) on 4 vCPUs.", "r²SCAN single point with band energies, 2 runs (8 atoms, 36 k-points): 24 s (bands at 47 k-points) and 36 s (bands at 98 k-points) on 4 vCPUs.", "r²SCAN+SOC single point with band energies (8 atoms, 36 k-points, with a search for the band edges over many further k-points): 1.7 min on 16 vCPUs (Intel Xeon).", "Together these used 39 vCPU-minutes.", "Of these, the runs added for a study of the band edges with spin–orbit coupling (methods run: r²SCAN, r²SCAN+SOC) used 33 vCPU-minutes.", "A calculation may also rest on runs that weren't added for it."]}}